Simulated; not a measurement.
{"formula": "C8HKN4O2", "space_group": "P2_1/c", "property": "electric field gradients and quadrupole couplings", "method": {"name": "r²SCAN+rVV10", "program": "dft", "known_error": "In our tests on 74 crystals, 83 quadrupole couplings of various elements lay typically 10% from the measured ones, and within 25% four times in five, though small ones can be far off."}, "notes": ["The gradients are for atoms at rest. Vzz is the tensor's principal value of largest size. A coupling is the size of eQVzz/h, for the isotope's tabulated quadrupole moment Q (Stone, IAEA, INDC(NDS)-0833, 2021). A site's number counts its element's sites in the structure's order.", "Our tests had no ²H, and no ¹⁴N in a molecule. Where water or a CH₃, NH₃ or NH₄ group turns, a measured coupling is an average, and can be far smaller.", "The remaining notes are on the crystal's structure and ground state.", "The gap in r²SCAN+rVV10 is typically 20 to 30% too narrow, by our tests."], "caution": "Some of these results are doubtful; see the notes after them.", "structure": {"cell": {"a": 4.007, "b": 9.325, "c": 21.455, "beta": 95.96}, "sites": [["K", "4e", 0.1538, 0.1121, 0.402], ["C", "4e", 0.1757, 0.1231, 0.2211], ["C", "4e", 0.2693, 0.5164, 0.4387], ["C", "4e", 0.3196, 0.1987, 0.6552], ["C", "4e", 0.3322, 0.7319, 0.9609], ["C", "4e", 0.3457, 0.0558, 0.172], ["C", "4e", 0.3757, 0.5926, 0.6676], ["C", "4e", 0.3914, 0.6512, 0.4219], ["C", "4e", 0.4388, 0.1609, 0.1311], ["O", "4e", 0.0584, 0.0664, 0.2652], ["O", "4e", 0.3568, 0.0808, 0.6326], ["N", "4e", 0.1625, 0.2294, 0.7072], ["N", "4e", 0.1699, 0.0967, 0.9494], ["N", "4e", 0.2727, 0.6422, 0.9956], ["N", "4e", 0.3928, 0.7165, 0.6639], ["H", "4e", 0.0655, 0.1512, 0.7331]], "relaxed_in": "r²SCAN+rVV10", "starting_structure": "a measured one from the Crystallography Open Database"}, "values": {"sites": {"K": {"Vzz_1e21_V_per_m2": 0.33, "asymmetry": 0.82, "isotope": "39K", "quadrupole_coupling_size_MHz": 0.475, "highest_NQR_line_MHz": 0.263}, "C1": {"Vzz_1e21_V_per_m2": 3.1, "asymmetry": 0.85}, "C2": {"Vzz_1e21_V_per_m2": -3.31, "asymmetry": 0.04}, "C3": {"Vzz_1e21_V_per_m2": 3.51, "asymmetry": 0.43}, "C4": {"Vzz_1e21_V_per_m2": -3.41, "asymmetry": 0.05}, "C5": {"Vzz_1e21_V_per_m2": 1.52, "asymmetry": 0.85}, "C6": {"Vzz_1e21_V_per_m2": -3.61, "asymmetry": 0.05}, "C7": {"Vzz_1e21_V_per_m2": -1.9, "asymmetry": 0.89}, "C8": {"Vzz_1e21_V_per_m2": 2.74, "asymmetry": 0.32}, "O1": {"Vzz_1e21_V_per_m2": -14.7, "asymmetry": 0.15, "isotope": "17O", "quadrupole_coupling_size_MHz": 9.08, "highest_NQR_line_MHz": 2.71}, "O2": {"Vzz_1e21_V_per_m2": -15.6, "asymmetry": 0.06, "isotope": "17O", "quadrupole_coupling_size_MHz": 9.63, "highest_NQR_line_MHz": 2.89}, "N1": {"Vzz_1e21_V_per_m2": -6.61, "asymmetry": 0.11, "Vzz_axis": "at 88° to the line to its nearest atom, an H", "isotope": "14N", "quadrupole_coupling_size_MHz": 3.27, "highest_NQR_line_MHz": 2.53}, "N2": {"Vzz_1e21_V_per_m2": -7.51, "asymmetry": 0.33, "Vzz_axis": "towards a neighbouring C", "isotope": "14N", "quadrupole_coupling_size_MHz": 3.71, "highest_NQR_line_MHz": 3.09}, "N3": {"Vzz_1e21_V_per_m2": -7.14, "asymmetry": 0.35, "Vzz_axis": "towards a neighbouring C", "isotope": "14N", "quadrupole_coupling_size_MHz": 3.53, "highest_NQR_line_MHz": 2.96}, "N4": {"Vzz_1e21_V_per_m2": -7.28, "asymmetry": 0.47, "Vzz_axis": "towards a neighbouring C", "isotope": "14N", "quadrupole_coupling_size_MHz": 3.6, "highest_NQR_line_MHz": 3.12}, "H": {"Vzz_1e21_V_per_m2": 3.29, "asymmetry": 0.13, "isotope": "2H", "quadrupole_coupling_size_MHz": 0.228, "highest_NQR_line_MHz": 0.178}}}, "ground_state": {"method": "r²SCAN+rVV10", "program": "dft", "energy_above_hull_meV_per_atom": 300, "magnetic_order": "none"}, "notes_on_the_results": {"notes": ["By Löwdin's projections, N2's p orbital along the axis of Vzz holds 1.49 electrons, and the two across it 1.12 each on average; N3's p orbital along the axis of Vzz holds 1.48 electrons, and the two across it 1.14 each on average; N4's p orbital along the axis of Vzz holds 1.48 electrons, and the two across it 1.14 each on average. These counts move charge from anions to cations, so they compare only between sites with like neighbours, and to about 0.03 electron. In our tests such counts followed large changes of a gradient, but not always those of about 10%.", "Where the asymmetry is near 1, Vzz's sign and axis say little.", "The remaining notes are on the crystal's structure and ground state.", "Its volume ends 5% smaller than in the measured structure from which it began."]}, "run_times": {"this_property": ["r²SCAN+rVV10 single point with electric field gradients (64 atoms, 48 k-points): 39 s on 16 vCPUs (Intel Xeon).", "r²SCAN+rVV10 single point (64 atoms, 48 k-points): 48 s on 16 vCPUs (AMD EPYC).", "Together these used 23 vCPU-minutes."]}}